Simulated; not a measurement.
{"formula": "La3Sc2Ag3", "space_group": "Immm", "property": "relaxed structure and formation energy", "method": {"name": "r²SCAN", "program": "dft", "known_error": "On alloys and other crystals with few anions or none in our tests, it missed measured formation enthalpies by 0.05 eV per atom and volumes by 1.5% on average. Its competing phases and elements may have used any of our builds. Put on one zero, their energies agreed within 0.13 meV per atom in nine of ten, but about one magnetic run in fifty ended in another state."}, "notes": ["A learned potential took the relaxation's first steps, and DFT finished it. No distortion of lower symmetry was looked for, except any that an order of spins or orbitals brings, so the crystal may be unstable against one.", "The hull is built from a list of measured and predicted phases of these elements, in the same method. Most of those were relaxed by a learned potential and then loosely by DFT, which in a few left the potential's cell as it was.", "In our tests the cohesive energies of 22 transition metals missed by 0.4 eV per atom on average, and a compound carries its elements' errors in proportion.", "The states at the Fermi level are averaged over about 0.1 eV.", "A label such as La1 counts that element's sites, in the structure's order.", "The formation energy is relative to double hcp La, hcp Sc (ferromagnetic in r²SCAN, unlike the real metal; the moments lower that metal by about 40 meV per Sc atom) and fcc Ag.", "Our list of phases has no other structure of this formula, so none was compared."], "caution": "Some of these results are doubtful; see the notes after them.", "structure": {"cell": {"a": 3.583, "b": 5.459, "c": 22.048}, "sites": [["La", "2a", 0, 0, 0], ["La", "4j", 0.5, 0, 0.3751], ["Sc", "4i", 0, 0, 0.2349], ["Ag", "2c", 0.5, 0.5, 0], ["Ag", "4j", 0.5, 0, 0.1334]], "relaxed_in": "r²SCAN", "before_relaxation": {"source": "a calculated one from the Alexandria database", "space_group": "Immm", "cell": {"a": 3.636, "b": 5.381, "c": 22.095}, "sites": [["La", "2a", 0, 0, 0], ["La", "4j", 0.5, 0, 0.3755], ["Sc", "4i", 0, 0, 0.2362], ["Ag", "2c", 0.5, 0.5, 0], ["Ag", "4j", 0.5, 0, 0.1336]]}}, "values": {"formation_energy_eV_per_atom": -0.161, "energy_above_hull_meV_per_atom": 47, "cohesive_energy_eV_per_atom": 3.72, "band_gap_eV": 0.0, "states_at_fermi_level_per_eV_per_atom": 0.89, "unenhanced_sommerfeld_coefficient_mJ_per_K2_per_mol_of_atoms": 2.09, "density_g_per_cm3": 6.39, "volume_Å3_per_atom": 26.95, "magnetic_order": "ferromagnetic", "kind_of_order_is_decided_in_this_method": false, "net_moment_μB_per_formula_unit": 1.87, "dimensions_of_bonding": 3, "is_polar": false, "nearest_neighbours_Å": {"Sc–Ag": 2.87, "La–Ag": 3.26}, "neighbours": {"La1": "8 Ag (4 at 3.26 and 4 at 3.44 Å) and 6 La (2 at 3.58 and 4 at 3.88 Å)", "La2": "6 Ag (4 at 3.27 and 2 at 3.29 Å), 4 Sc (2 at 3.57 and 2 at 3.65 Å) and 4 La (2 at 3.58 and 2 at 3.88 Å)", "Sc": "2 Ag at 2.87 Å (77° apart), 6 Sc (4 at 3.33 and 2 at 3.58 Å) and 4 La (2 at 3.57 and 2 at 3.65 Å)", "Ag1": "8 La (4 at 3.26 and 4 at 3.29 Å) and 2 Ag at 3.58 Å", "Ag2": "2 Sc at 2.87 Å (77° apart), 6 La (4 at 3.27 and 2 at 3.44 Å) and 2 Ag at 3.58 Å"}, "lowest_mixture_of_other_formulas": [{"formula": "La2Ag", "space_group": "Pnma", "share_of_atoms": 0.375, "formation_energy_eV_per_atom": -0.181, "structure_is_by_analogy": true}, {"formula": "Sc2Ag", "space_group": "Fd-3m", "share_of_atoms": 0.375, "formation_energy_eV_per_atom": -0.195, "structure_is_from": "Alexandria"}, {"formula": "LaAg", "space_group": "Pnma", "share_of_atoms": 0.25, "formation_energy_eV_per_atom": -0.268, "structure_is_by_analogy": true}], "energy_above_that_mixture_meV_per_atom": 47}, "notes_on_the_results": {"notes": ["The magnetic order is undecided, since the lowest states are too close to rank with confidence. DFT often gives a metal weak moments that the real one lacks, so this one's may not be real."]}, "run_times": {"relaxation_and_ground_state": ["The learned potential PET-MAD, first guess at the structure, which DFT may not use (8 atoms): 11 s on 4 vCPUs (AMD EPYC).", "r²SCAN single point, 8 runs (8 atoms): from 14 s (160 k-points, light settings) to 3.0 min (160 k-points, spin-polarised, light settings) on 4 vCPUs (AMD EPYC), summing to 7.1 min.", "r²SCAN single point, 12 runs (spin-polarised): from 28 s (8 atoms, 480 k-points) to 2.5 min (16 atoms, 240 k-points) on 16 vCPUs (AMD EPYC), summing to 13 min.", "r²SCAN relaxation, 3 runs (5 steps): from 13 s (8 atoms, 192 k-points) to 2.6 min (16 atoms, 144 k-points, spin-polarised) on 16 vCPUs (AMD EPYC), summing to 3.4 min.", "r²SCAN single point with band energies (8 atoms, 480 k-points, bands at 176 k-points, spin-polarised): 56 s on 16 vCPUs (AMD EPYC).", "Together these used 5.1 vCPU-hours."]}}